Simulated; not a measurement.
{"formula": "Ba2NiOsO6", "space_group": "Fm-3m", "property": "surface energy and work function", "of": {"face": "(1 1 1)", "terminations": ["BaO3, with Os at 1.13 Å beneath it as cut", "Ni, with BaO3 at 1.19 Å beneath it as cut"]}, "method": {"name": "r²SCAN on a slab", "program": "dft", "known_error": "In our r²SCAN tests on four faces of Fe and Ni, work functions were 0.25 to 1.0 eV too low, and Fe's mean surface energy matched measurement; other magnets' are untested."}, "notes": ["The slab was started in the crystal's magnetic order, and no other was tried at the face.", "The surface stress is rough: in our test on one face of a metal, it went from 0.8 to 1.9 N/m with the mesh and the thickness.", "The moments are sizes, for each element's outermost atoms, however deep those lie. Each is within a sphere whose radius is about 0.4 of its atom's shortest bond, so a change in that bond at the face changes the value by that alone.", "The cut breaks 21.5 Ba–O (2.84 Å) and 10.7 Ni–O (2.08 Å) bonds per nm², for the two new faces together.", "The slab's two sides differ, so its energy and stress are their means, and any pair of numbers is in the order of the terminations.", "The slab's atoms weren't shaken in DFT, so any distortion that orders the orbitals at the face may have been missed. In our tests with a U on six faces whose ions have a choice of orbitals, shaking lowered two surface energies, by 12 and 23%.", "The slab is bare and stoichiometric. A learned potential (PET-OMat) chose its cut and starting positions, from which r²SCAN relaxed it, with its middle held. A reconstruction may have been missed, and no other thickness was tried.", "The values leave out spin–orbit coupling.", "The remaining notes are on the crystal's structure and ground state.", "Without a U, r²SCAN can turn an insulating oxide or halide with moments into a metal.", "The magnetic orders were compared without spin–orbit coupling, which is strong on Os, and can change which is lowest.", "r²SCAN can give a metal moments that are too large, or that the real one lacks, and can choose the wrong order."], "caution": "Some of these results are doubtful; see the notes after them.", "structure": {"cell": {"a": 8.035}, "sites": [["Ba", "8c", 0.25, 0.25, 0.25], ["Ni", "4a", 0, 0, 0], ["Os", "4b", 0.5, 0.5, 0.5], ["O", "24e", 0.2592, 0, 0]], "relaxed_in": "r²SCAN", "starting_structure": "a calculated one from the Open Quantum Materials Database", "slab": {"atoms": 30, "thickness_A": 13.9, "surface_cell": {"a": 5.68, "b": 5.68, "gamma": 120.0}}}, "values": {"mean_surface_energy_J_per_m2": 0.94, "work_function_eV": [3.45, 3.4], "mean_tensile_surface_stress_averaged_over_directions_N_per_m": -1.0, "outer_atoms_move_out_from_slab_middle_A": [{"Ba": -0.03, "O": -0.09}, {"Ni": -0.57}], "moment_within_spheres_of_topmost_atoms_μB": [{"Os": 0.4, "Ni": 1.7}, {"Os": 1.27, "Ni": 1.44}], "their_moment_within_spheres_in_the_crystal_μB": [{"Os": 0.91, "Ni": 1.71}, {"Os": 0.91, "Ni": 1.71}]}, "ground_state": {"method": "r²SCAN", "program": "dft", "energy_above_hull_meV_per_atom": 0, "magnetic_order": "ferromagnetic"}, "notes_on_the_results": {"notes": ["In r²SCAN+U (U = 2.4 eV on Ni) the crystal is a metal. Here it's relaxed and cut without the U, which our slabs keep only for closed shells, or for magnets with a clear gap. The slab's d or f electrons may still have settled in other orbitals than the crystal's, which isn't checked directly.", "Another cut of this face gives 0.93 J/m².", "The remaining notes are on the crystal's structure and ground state.", "The Os ions lie on a symmetry axis and, by a rough count from the net moment, may have their d level partly filled. Uniform strains that split it led to no clearly lower state, but no run started from a Jahn–Teller distortion that alternates from ion to ion. So r²SCAN could have missed a gap that needs such a distortion, or an order of the orbitals or charges."]}, "run_times": {"this_property": ["The learned potential PET-OMat, first guess at the structure, which DFT may not use (10 atoms): 10 s on 4 vCPUs (AMD EPYC).", "The learned potential PET-OMat, screening and relaxations of candidate slabs, 3 runs (at most 96 atoms): from 1.7 min (1 face) to 3.1 min (8 faces) on 16 vCPUs (AMD EPYC), summing to 6.5 min.", "r²SCAN relaxation in a fixed cell, 5 runs (spin-polarised, cell with vacuum): from 49 s (40 atoms, 35 k-points, 6 steps) to 3.2 min (60 atoms, 28 k-points, 6 steps) on 16 vCPUs (AMD EPYC), summing to 6.8 min.", "r²SCAN single point, 8 runs (spin-polarised): from 50 s (10 atoms, 1,610 k-points) to 3.5 min (60 atoms, 60 k-points, cell with vacuum) on 16 vCPUs (AMD EPYC), summing to 13 min.", "r²SCAN single point (10 atoms, 1,400 k-points, spin-polarised): 1.9 min on 4 vCPUs (AMD EPYC).", "Together these used 7.2 vCPU-hours.", "These runs were for 5 cuts of its faces together."]}}